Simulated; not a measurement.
{"step": "Ir(CH2CHCHCH2)(Cp)* → Ir(CH2CHCCH2)(Cp)* + H*", "covered_by": "CO*, 9 in the cell, or 5.6 a nm²", "abbreviations": {"Cp": "cyclopentadienyl, C5H5"}, "face": "Ir(111)", "about": "Part of a network of reactions for the thermal atomic layer deposition of Ir on itself. The slab was cut from the crystal at rev-vdW-DF2's lattice (a = 3.859 Å), and is 11.1 Å thick, with its lowest 67% of atoms held. In rev-vdW-DF2's tests of this slab with Cl, CO and an adatom, a finer k-mesh than the energies' moved an energy of adsorption by up to 0.02 eV (1.0%), a wider cell (where the site was the same) by 0.05 eV (2.3%), and more held layers by 0.06 eV (2.9%), where the percentages are of those energies' mean size.", "method": "Plane-wave PAW DFT in our DFT code. rev-vdW-DF2 made the structures and vibrations, from starts that learned potentials proposed, and r²SCAN+rVV10, optB88-vdW and RPBE are single points on those structures. optB88-vdW is close kin to rev-vdW-DF2, so their agreement shows little. RPBE has no dispersion, so it binds large fragments too weakly, to the slab and to each other. A star marks what is adsorbed. Energies are electronic, with no zero-point energy unless they say so. PET-MAD ran with D3 dispersion. The slab is Ir150, with its lowest 100 atoms held, in a cell of 1.61 nm² by 30 Å, with a dipole correction. Its k-mesh is 2×2 shifted for structures and 3×3 shifted for energies, which are extrapolated from a Gaussian smearing of 0.2 eV. Each energy had a search for lower electronic states. rev-vdW-DF2's also tested for a magnet, and the other methods have spin only where it found one. In a bond or a structure the slab's atoms are marked (s) and the layer's (l), and z is from the slab's highest atom under the layer alone. Atoms count as bonded within 1.22 times the sum of their covalent radii plus 0.1 Å, and hollows of different stacking aren't told apart. Wavenumbers are with the slab held still, so by the reduced mass the stretch of a bond to one of its atoms is too low, by up to about half where that atom is much the lighter. The layer is held still too, so the stretch of a heavy atom's bond to one of its light atoms can be several times too low. The layer's copies are spectators, and whatever the equation names is added to them. Every structure has that same count, which stay whole on the slab but are arranged anew, and its energy is taken against the layer alone, as its own search arranged it, which needn't be the lowest way. What is added can squeeze the spectators into the rest of a small cell, which can cost more than on a wide face at this coverage. Only a metal atom that is added, bare or in a complex, may bond to spectators, and not if one of its ligands is their like. Any other bond to one counts as another species, and so as another step. Whether such a layer would form, or last at a process's temperature, isn't tested here. Each reactant and product is at its lowest found, in a cell of its own with the whole layer. But Ir(CH2CHCHCH2)(Cp)* was sought by landing the free molecule, so a lower form may lie behind a barrier. A path may pass through such a form, and the values still count from the given one.", "the_layer_alone_in_rev-vdW-DF2": {"copies_by_their_bonds": {"C to 1 Ir": 9}}, "search": "The learned potential PET-MAD began 18 scans and 40 guesses with the bonds half made, tried tops in 80 further arrangements of the spectators, and refined the lowest. DFT tried 3 of its lowest paths, and a lower one may exist. Moves between sites, of the spectators too, are taken to be faster than the step.", "known_errors": ["Against 15 barriers of small molecules on Ru, Rh, Ir and NiAl, derived from measurements (three are those of functionals that match molecular beams, one of them RPBE), the mean absolute error was 0.41 eV (46% of the mean size) in rev-vdW-DF2, 0.50 (55%) in r²SCAN+rVV10, 0.35 (39%) in optB88-vdW and 0.16 (18%) in RPBE. On average rev-vdW-DF2 put the 7 from the gas 0.56 eV (77%) too low, the 5 splittings on the surface 0.29 eV (31%) too low and the 3 recombinations 0.28 eV (22%) too high. In rev-vdW-DF2, 29 differences between them of over 0.2 eV (0.87 on average) were 58% off, and 86% had the right sign. So rev-vdW-DF2 missed our pass mark (0.2 eV and 25%, with differences under 50% off and 85% right in sign). RPBE met it. Trends between faces are barely tested. No measured case had a halogen, a precursor or a large ligand, or was on Mo or a silicide.", "In all 26 whole reactions that were checked against tabulated enthalpies (of metal halides, carbonyls and RuO₄), all four methods put the way from the gaseous precursor to the film too far uphill, by a mean 1.6 to 1.9 eV a molecule (47% to 57% of the mean size). Their spread doesn't show this error, and how it's shared among the steps is unknown.", "That check is of clean faces. Among spectators only two values were checked, water's binding among O on Ru and CO's barrier to burning among O on Rh (with 0.44 of a layer, against the measured 0.5), and the mean absolute error was 0.18 eV (20% of the mean size) in rev-vdW-DF2, 0.33 (37%) in r²SCAN+rVV10, 0.18 (21%) in optB88-vdW and 0.27 (30%) in RPBE. These are too few for a pass.", "A lower arrangement may exist. A fragment that is no step's reactant has seldom had such a start.", "Of 161 random states and tops on covered faces, a search twice as long from another seed found one lower by over 0.1 eV for 29 (18%), by 1.12 eV at most, and only a higher one for 25. It found one for 1 of the 2 that had none.", "In 14 random cases with no spin in the narrower cells, VASP's r²SCAN+rVV10 gave the saddles' heights over their two ends within 0.008 eV of this program's on average (1.0% of their mean size), and 0.04 eV at worst."], "outcome": "The top is a saddle that was converged on DFT's forces, with a negative curvature along its mode. DFT relaxations from its two sides gave the structures before and after it. Those could stop at 0.05 eV/Å, so either may be a shelf and no true minimum. The saddle's mode hardly changes the reacting C–H distance, so it's mainly another motion, such as a turn, a slide or an approach to the slab.", "top_above_the_reactants_eV": {"covered": {"rev-vdW-DF2": 0.32, "r²SCAN+rVV10": 0.27, "optB88-vdW": 0.4, "RPBE": 0.62, "range": "0.35 eV, 87% of their mean size (0.13 eV without RPBE)"}, "clean": {"rev-vdW-DF2": 0.28, "r²SCAN+rVV10": 0.29, "optB88-vdW": 0.33, "RPBE": 0.42}}, "top_above_the_free_molecule_eV": {"covered": {"rev-vdW-DF2": -0.7, "r²SCAN+rVV10": -1.03, "optB88-vdW": -0.8, "RPBE": 1.22, "range": "2.25 eV, 240% of their mean size (0.33 eV without RPBE)", "signs": "differ, but only by RPBE's"}, "clean": {"rev-vdW-DF2": -0.74, "r²SCAN+rVV10": -1.04, "optB88-vdW": -0.74, "RPBE": 0.76}}, "rise_of_the_top_from_the_clean_face_eV": {"rev-vdW-DF2": 0.04, "r²SCAN+rVV10": 0.02, "optB88-vdW": -0.07, "RPBE": 0.47, "range": "0.54 eV, 360% of their mean size (0.11 eV without RPBE)", "signs": "differ"}, "rates": {"about": "By transition-state theory, at kT/h over the highest in free energy of the top and the two sides, with no tunnelling, diffusion or count of equivalent paths. Where two fragments meet, a constant is per site, and is to be multiplied by both coverages. The adsorbate's atoms vibrate harmonically on a rigid slab, with imaginary modes and those under 50 cm⁻¹ raised to that, which understates the entropy of what is loosely bound. They leave out the layer's own vibrations and the entropy of its arrangements. The products apart have no energy here, so no rise to them is counted.", "°C": [200, 300, 400], "forward": {"rev-vdW-DF2_zero_point_change_to_the_top_eV": -0.12, "rev-vdW-DF2_prefactor_over_the_top_at_300_°C_per_s": "5.3e+12", "log10_rate_constant_per_s": {"rev-vdW-DF2": [10.5, 10.9, 11.2], "r²SCAN+rVV10": [11.0, 11.3, 11.6], "optB88-vdW": [9.7, 10.3, 10.7], "RPBE": [7.3, 8.3, 9.0], "range": [3.7, 3.0, 2.6], "range_without_RPBE": [1.3, 1.0, 0.9]}}, "from_the_gas": {"about": "Of an ideal gas that is trapped at every collision, and then either leaves or takes this step, on 15 sites a nm². It assumes a free way to where the path begins, which may be a ready hole in the layer, so the real chance may be orders of magnitude lower.", "collisions_per_site_and_s_at_10_Pa": [4600.0, 4200.0, 3800.0], "log10_chance_per_collision_if_the_way_in_is_free": {"rev-vdW-DF2": [0.0, 0.0, -0.1], "r²SCAN+rVV10": [0.0, 0.0, 0.0], "optB88-vdW": [0.0, 0.0, 0.0], "RPBE": [-17.7, -15.4, -13.7], "range": [17.7, 15.4, 13.7], "range_without_RPBE": [0.0, 0.0, 0.1]}}}, "in_rev-vdW-DF2": {"apart": {"Ir(CH2CHCHCH2)(Cp)*": "C to 1 Ir", "H*": "H to 1 Ir"}, "along_the_path": {"before": {"eV_against_the_top_on_the_structures_mesh": -0.01, "parting_C7–H8_Å": 1.2, "bonded": "C to 1 Ir; H to 1 Ir"}, "top": {"eV_against_the_top_on_the_structures_mesh": 0.0, "parting_C7–H8_Å": 1.23, "bonded": "C to 1 Ir"}, "after": {"eV_against_the_top_on_the_structures_mesh": -0.48, "parting_C7–H8_Å": 2.35, "bonded": "C to 1 Ir; H to 1 Ir"}}, "at_the_top": {"bonds_to_the_slab_Å": {"C7–Ir(s)": [2.16]}, "own_bonds_Å": {"Ir1–C2": 2.19, "Ir1–C5": 2.14, "C2–C5": 1.42, "Ir1–C7": 2.16, "C5–C7": 1.47, "C7–H8": 1.23, "Ir1–C9": 2.12, "C7–C9": 1.47, "Ir1–C12": 2.2, "Ir1–C14": 2.28, "C12–C14": 1.44, "Ir1–C16": 2.26, "C14–C16": 1.42, "Ir1–C18": 2.2, "C16–C18": 1.44, "Ir1–C20": 2.19, "C12–C20": 1.44, "C18–C20": 1.44}, "bader_charge_e": 0.39, "bader_charges_e": {"Ir1": 0.57, "C2": -0.09, "C5": -0.09, "C7": -0.24, "C9": -0.12, "C12": -0.09, "C14": -0.08, "C16": -0.06, "C18": -0.1, "C20": -0.09}, "work_function_eV": {"the_layer_alone": 6.1, "with_it": 4.98}, "wavenumbers_cm-1": "190i 27 35 45 52 65 130 166 200 223 304 355 360 362 395 444 508 532 570 576 679 788 805 810 816 821 825 848 874 895 898 900 949 951 983 985 995 1007 1039 1045 1093 1098 1174 1221 1239 1326 1336 1351 1389 1406 1412 1459 1836 2944 3042 3065 3071 3120 3122 3142 3147 3162 3170", "to_the_nearest_spectators_Å": ["H15–O(l) 2.59", "H6–O(l) 2.63", "H19–O(l) 2.79"], "structure_Å": "Ir1 0.00 0.00 3.75; C2 -2.12 0.20 4.25; H3 -2.54 -0.78 4.50; H4 -2.39 1.00 4.94; C5 -1.88 0.58 2.90; H6 -2.00 1.60 2.54; C7 -1.24 -0.42 2.03; H8 -0.17 0.08 1.68; C9 -0.91 -1.64 2.76; H10 -1.71 -2.18 3.29; H11 -0.19 -2.31 2.28; C12 0.93 0.60 5.65; H13 0.34 0.76 6.55; C14 1.30 1.61 4.70; H15 1.05 2.66 4.74; C16 2.05 0.97 3.67; H17 2.44 1.44 2.78; C18 2.14 -0.44 3.98; H19 2.67 -1.19 3.39; C20 1.47 -0.66 5.23; H21 1.38 -1.61 5.76; Ir(s) -1.15 -0.24 -0.12; O(l) 2.04 4.24 2.94; O(l) -1.50 4.15 2.96; O(l) 5.22 -2.21 2.94"}}, "notes": ["In RPBE the reactant lies above the free molecule at this structure, so barriers and rates from that state mean little there."], "doubts": ["The barrier to getting through the layer from the gas has no estimate here, and may be what limits this step."], "run_times": ["a search for a fragment's layers with the learned potential PET-MAD (212 atoms): 5,103 s on 16 vCPUs (AMD EPYC).", "anneals by molecular dynamics, and relaxations with a learned potential, and not DFT (168 atoms): 141 s on one shared H100.", "relaxations with a learned potential, and not DFT (168 atoms): 1 s on one shared H100.", "rev-vdW-DF2 relaxation of a slab in our DFT code, 4 runs (168 atoms): 200 to 463 s each on 16 vCPUs (AMD EPYC, Intel Xeon).", "a run of our DFT code that needed more memory, 3 runs (168 to 189 atoms): 333 to 694 s each on 16 vCPUs (Intel Xeon).", "rev-vdW-DF2 single point on a slab in our DFT code, with a search for lower electronic states, 3 runs (168 to 189 atoms): 722 to 1,101 s each on 32 vCPUs (AMD EPYC, Intel Xeon).", "a search for a fragment's poses with the learned potential PET-MAD (171 atoms): 1,483 s on 16 vCPUs (Intel Xeon).", "a search for a step's saddles with the learned potential PET-MAD, 2 runs (171 to 189 atoms): 4,380 to 4,737 s each on 16 vCPUs (AMD EPYC).", "a search for a fragment's poses among spectators with the learned potential PET-MAD (189 atoms): 693 s on 16 vCPUs (Intel Xeon).", "rev-vdW-DF2 search for a saddle and its ends in our DFT code, with the learned potential PET-MAD choosing the steps (189 atoms): 19,750 s on 16 vCPUs (Intel Xeon).", "r²SCAN+rVV10 single point on a slab in our DFT code, with a search for lower electronic states, 2 runs (168 to 189 atoms): 980 to 1,228 s each on 16 vCPUs (Intel Xeon).", "optB88-vdW single point on a slab in our DFT code, with a search for lower electronic states, 2 runs (168 to 189 atoms): 270 to 319 s each on 16 vCPUs (AMD EPYC, Intel Xeon).", "RPBE single point on a slab in our DFT code, with a search for lower electronic states, 2 runs (168 to 189 atoms): 236 to 389 s each on 16 vCPUs (AMD EPYC, Intel Xeon).", "rev-vdW-DF2 single point on a slab in our DFT code, with a search for lower electronic states (168 atoms): 275 s on 16 vCPUs (Intel Xeon).", "rev-vdW-DF2 force constants of an adsorbate by finite differences in our DFT code, 4 runs (189 atoms): 2,358 to 3,136 s each on 16 vCPUs (Intel Xeon)."]}